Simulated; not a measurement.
{"formula": "Rb2In2SnO6", "space_group": "C2/m", "property": "refractive index and optical absorption", "method": {"name": "r²SCAN by independent particles, moved to HSE06's gap, without excitons, local fields, phonons or spin–orbit coupling", "program": "dft", "known_error": "In our tests on 54 crystals with direct gaps over 1.2 eV, it missed the refractive index measured below the gap by 3% on average, while Abbe numbers were about a quarter too high, and absorption near the edge was often only half the measured."}, "notes": ["The onsets share the error of HSE06's gap. In our tests on 31 oxides and halides of Zn, Cd, Ga, In, Ge, Sn or Sb, HSE06's gap was nearly always narrower than the measured one, by 0.55 eV on average.", "The remaining notes are on the crystal's structure and ground state.", "The gap in r²SCAN is typically 20 to 30% too narrow, by our tests."], "structure": {"cell": {"a": 5.651, "b": 9.738, "c": 6.855, "beta": 106.56}, "sites": [["Rb", "4g", 0, 0.169, 0], ["In", "4h", 0, 0.3345, 0.5], ["Sn", "2c", 0, 0, 0.5], ["O", "4i", 0.2601, 0, 0.3348], ["O", "8j", 0.2156, 0.1609, 0.6661]], "relaxed_in": "r²SCAN", "starting_structure": "a guess, made by putting other elements into another crystal's structure, and relaxing or resizing it with learned potentials"}, "values": {"refractive_index_at_long_wavelengths": 1.81, "electronic_permittivity": 3.27, "refractive_index_at_589_nm": 1.84, "refractive_index_at_589_nm_by_polarisation": {"perpendicular to the ab plane": 1.79, "along b": 1.87, "along a": 1.87}, "birefringence_at_long_wavelengths": 0.075, "birefringence_at_589_nm": 0.08, "abbe_number": 34, "onset_of_direct_absorption_at_1_per_μm_eV": 4.32, "onset_above_band_gap_eV": 0.53, "onset_of_direct_absorption_at_10_per_μm_eV": 4.89, "direct_absorption_at_589_nm_per_μm": 0, "efficiency_of_an_ideal_solar_cell_0.5_μm_thick_by_direct_absorption_percent": 0.0}, "ground_state": {"method": "r²SCAN", "program": "dft", "energy_above_hull_meV_per_atom": 0, "magnetic_order": "none"}, "notes_on_the_results": {"notes": ["Every transition is moved up by 0.95 eV, which makes the least direct gap 3.88 eV, as in HSE06. The band gap in HSE06 is 3.79 eV, and without phonons nothing is absorbed between the two.", "The transition across r²SCAN's least direct gap, at Γ, is forbidden or nearly so: its Kane energy 2|p|²/m is under 0.01 eV. The first transition at that point whose mean Kane energy is 1 eV or more lies 0.42 eV higher.", "Direct absorption that is under 1 per μm, but can still matter in a thick piece, begins at the least direct gap of 3.88 eV.", "Some polarisation reaches 1 per μm at 4.30 eV, and at 4.40 eV all of them do, a spread of 0.10 eV. The first polarisation lies at 3° from c and the last along b, 90° apart.", "Up to 11 eV, the mean ε₂, smoothed by 0.1 eV, has a peak of 3.5 at 8.9 eV."]}, "run_times": {"this_property": ["HSE06 single point with band energies (11 atoms, 48 k-points, bands at 6 k-points): 14 s on 16 vCPUs (Intel Xeon).", "r²SCAN single point with independent-particle optics (11 atoms, 100 k-points, 85 bands, k·p interpolation between the k-points): 1.8 min on 4 vCPUs (Intel Xeon).", "r²SCAN single point with independent-particle optics (11 atoms, 100 k-points, 1 k-point for the optics, 19 empty bands): 21 s on 4 vCPUs (Intel Xeon).", "Together these used 12 vCPU-minutes."]}}